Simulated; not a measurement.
{"formula": "ZnGe0.357Si0.643As2", "space_group": "I-42d", "property": "random alloy", "of": {"alloy": "ZnGe1-xSixAs2", "x": 0.643}, "method": {"name": "r²SCAN on a special quasirandom cell of 112 atoms, at 0 K and without the entropy of mixing; the gap is HSE06's without spin–orbit coupling, self-consistent on one k-point, plus what a dense mesh adds in the end members, and with degenerate band edges averaged", "program": "The DFT code, and icet 4.0 for the arrangement", "known_error": "In our tests on 14 alloys of tetrahedral semiconductors, the gap (with spin–orbit coupling, where that was calculated) was on average 0.2 eV narrower than the measured one (mostly at low temperature); outside the nitrides the bowing was on average 0.1 eV off, and usually too small; and six alloys' interaction parameters lay on average 0.03 eV from those fitted to phase diagrams, usually above."}, "notes": ["A point with no name holds a band edge of an end member, and in the alloy may lie on a valley's slope.", "The gap with spin–orbit coupling is HSE06's, less the 0.06 eV that the coupling takes from the end members' gaps in r²SCAN, in proportion.", "The distances are means over each shared site's 4 nearest atoms.", "Coordinates of k are in the reciprocal axes of the conventional cell."], "structure": {"cell": {"a": 5.629, "c": 11.027}, "sites": [["Zn", "4a", 0, 0, 0], [{"Ge": 0.357, "Si": 0.643}, "4b", 0, 0, 0.5], ["As", "8d", 0.2586, 0.25, 0.125]], "relaxed_in": "r²SCAN", "starting_structure": "one between the relaxed ZnGeAs2 and ZnSiAs2, both begun in the structure of ZnGeAs2, which is a measured one from the Crystallography Open Database"}, "values": {"band_gap_eV": 1.64, "band_gap_with_spin_orbit_eV": 1.58, "gap_type": "direct", "valence_top_at": "Γ", "conduction_bottom_at": "Γ", "gaps_to_the_conduction_edge_at_other_points_eV": {"zone-boundary point k = (0.5, 0.5, 0)": 1.7, "near k = (0.07, 0, 1)": 1.77}, "bowing_at_this_x_eV": 0.26, "end_members_gaps_in_this_structure_eV": {"ZnGeAs2": 1.04, "ZnSiAs2": 1.77}, "mixing_energy_meV_per_atom": 0.9, "interaction_parameter_eV_per_shared_site": 0.016, "formation_energy_eV_per_atom": -0.26, "density_g_per_cm3": 4.93, "volume_Å3_per_atom": 21.84, "volume_above_vegards_law_percent": 0.0, "mean_nearest_neighbour_distances_Å": {"Ge–As": 2.43, "Si–As": 2.37}}, "ground_state": {"method": "r²SCAN", "program": "dft", "energy_above_hull_meV_per_atom": 1}, "notes_on_the_results": {"notes": ["Two conduction states at Γ cross in this series. One is zinc blende's s-like state, which is the lower of the two in ZnGeAs2. The cations' order folds the other to Γ from zinc blende's zone boundary, and it's the lower in ZnSiAs2, whose least gap needn't be at Γ. This cell's edge is the s-like one, by an unfolding of its semilocal levels onto zinc blende, with the shift that HSE06 gives them in the end members. The bowing is taken between the end members' HSE06 gaps to that same state, which are 1.04 eV in ZnGeAs2 and 2.07 in ZnSiAs2.", "The structure is the supercell's average, in ZnGeAs2's symmetry, and the atoms lie up to 0.07 Å from its sites. A learned potential took the relaxation's first steps, and DFT finished it.", "The formation energy is relative to hcp Zn, diamond Si, diamond Ge and black As (not its usual form)."]}, "run_times": {"this_property": ["r²SCAN single point, 3 runs (8 atoms): from 9 s (75 k-points, spin-polarised) to 9 s (200 k-points) on 4 vCPUs (AMD EPYC), summing to 27 s.", "r²SCAN relaxation (8 atoms, 5×5×5 k-mesh, 5 steps): 12 s on 4 vCPUs (AMD EPYC).", "r²SCAN single point with band energies, 2 runs (8 atoms, 147 k-points): 9 s (bands at 13 k-points) and 14 s (bands at 70 k-points) on 4 vCPUs (AMD EPYC).", "The learned potential PET-MAD, first guess at the structure, which DFT may not use (8 atoms): 11 s on 4 vCPUs (AMD EPYC).", "r²SCAN single point, 4 runs (8 atoms): from 11 s (245 k-points) to 23 s (112 k-points) on 4 vCPUs (AMD EPYC), summing to 69 s.", "r²SCAN relaxation (8 atoms, 75 k-points, 5 steps): 12 s on 4 vCPUs (AMD EPYC).", "r²SCAN relaxation (112 atoms, 2×2×2 k-mesh, 4 steps): 2.1 min on 16 vCPUs (AMD EPYC).", "r²SCAN single point with band energies, 4 runs (8 atoms): from 9 s (75 k-points, bands at 21 k-points) to 12 s (14 k-points, bands at 4 k-points) on 4 vCPUs (AMD EPYC), summing to 44 s.", "r²SCAN single point with band energies (112 atoms, 1 k-point, bands at 7 k-points): 91 s on 16 vCPUs (AMD EPYC).", "The learned potential PET-MAD, relaxations of the shaken end members, with the choice of their supercell (112 atoms): 93 s on 4 vCPUs (AMD EPYC).", "HSE06 single point with band energies, 4 runs (8 atoms, bands at 4 k-points): from 21 s (14 k-points) to 24 s (5×5×5 k-mesh) on 16 vCPUs (AMD EPYC), summing to 89 s.", "icet and the learned potential PET-MAD, search for a special quasirandom structure, and its relaxation to start DFT from (112 atoms): 57 s on 4 vCPUs (AMD EPYC).", "r²SCAN+SOC single point with band energies, 2 runs (8 atoms, 14 k-points, bands at 4 k-points): 26 to 27 s each on 4 vCPUs (AMD EPYC).", "HSE06 single point with unfolded bands (112 atoms, 1 k-point, bands at 3 k-points): 49 min on 32 vCPUs (AMD EPYC).", "HSE06 single point with unfolded bands, 2 runs (8 atoms, 14 k-points, bands at 2 k-points): 90 s to 2.0 min each on 16 vCPUs (Intel Xeon).", "r²SCAN single point with unfolded bands, 3 runs (bands at 2 k-points): from 5 s (8 atoms, 14 k-points) to 4.3 min (112 atoms, 1 k-point) on 16 vCPUs (Intel Xeon), summing to 4.5 min.", "Together these used 30 vCPU-hours.", "Its runs, timed or not, include those on its pure end members."]}}